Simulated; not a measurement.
{"formula": "La", "space_group": "P6_3/mmc", "property": "the elastic constants, and the bulk, shear and Young's moduli", "method": {"name": "small strains, starting from the crystal as relaxed in AM05", "program": "VASP 6.6.1", "run_in": "AM05", "as_run": ["VASP strained the relaxed crystal, in AM05."], "in_general": "The cell is strained slightly along each independent direction, its atoms are relaxed, and the elastic constants are read from the stresses, in the ground state's own method and magnetic order. The moduli are Hill's means for a dense polycrystal at 0 K. They say how a perfect crystal gives at first, and nothing of when it yields or breaks. Our DFT code, VASP or ABINIT gives the forces and stresses, and our own scripts fit the constants to them. Outside our DFT code they also relax the atoms, and they correct VASP's stress for its cutoff."}, "notes": ["VASP strained the relaxed crystal, in AM05."], "structure": {"cell": {"a": 3.681, "c": 11.776}, "sites": [["La", "2a", 0, 0, 0], ["La", "2c", "1/3", "2/3", 0.25]], "relaxed_in": "AM05", "starting_structure": "a measured one from the Crystallography Open Database"}, "values": {"bulk_modulus_in_GPa": 25, "shear_modulus_in_GPa": 18, "Young's_modulus_in_GPa": 44}, "notes_on_the_results": {"notes": ["Elastic constants in GPa (atoms relaxed under strains of about 2%, x along a and y in the plane of a and b): C₁₁ = 52.1, C₁₂ = 17.1, C₁₃ = 7.9, C₃₃ = 57.7, C₄₄ = 15.9.", "A polycrystal, by Hill's mean: bulk modulus 25.3 GPa, shear modulus 18.2 GPa, Young's modulus 44.0 GPa, Poisson's ratio 0.21."]}, "run_times": {"this_calculation": ["The learned potential PET-OMat, finite-difference Hessian to precondition DFT's relaxation, 4 runs (4 atoms): 1 to 9 s each on 4 vCPUs (AMD EPYC), summing to 20 s.", "VASP, AM05 relaxation in a fixed cell for the elastic constants, 4 runs (4 atoms, 2,800 k-points): from 84 s (1 step) to 14 min (3 steps) on 16 vCPUs (AMD EPYC), summing to 30 min.", "Together these used 8.0 vCPU-hours."]}}